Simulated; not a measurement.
{"formula": "LaPuCd2Sb2O2", "space_group": "P4mm", "property": "refractive index and optical absorption", "method": {"name": "r²SCAN by independent particles, moved to HSE06's gap, without excitons, local fields, phonons or spin–orbit coupling", "program": "dft", "known_error": "We have no test on magnets, and in our tests on 54 other crystals with direct gaps over 1.2 eV, it missed the refractive index measured below the gap by 3% on average."}, "notes": ["Spin–orbit coupling, which is left out, splits a partly filled f shell, and may change the gap and this spectrum markedly.", "The onsets share the error of HSE06's gap. We have no test on such magnets, and in our tests on four magnetic dioxides of actinides HSE06 missed the measured gap by 0.3 eV on average.", "The remaining notes are on the crystal's structure and ground state.", "A partly filled 5f shell has several states in r²SCAN, and a calculation can end in one that is up to 0.1 eV per atom above the lowest, with another gap and another ranking of the magnetic orders.", "r²SCAN puts the filled 5f levels of plutonium too high and the empty ones too low, so the real gap may be much wider than r²SCAN's.", "The ground state's two gaps alone don't show whether spin–orbit coupling has inverted the bands.", "r²SCAN can choose the wrong magnetic order, or give one to a crystal that really has none."], "caution": "Some of these results are doubtful; see the notes after them.", "values": {"refractive_index_at_long_wavelengths": 3.24, "electronic_permittivity": 10.5, "refractive_index_at_589_nm": 3.51, "refractive_index_at_589_nm_by_polarisation": {"across c": 3.51, "along c": 3.49}, "birefringence_at_long_wavelengths": 0.101, "birefringence_at_589_nm": 0.198, "abbe_number": null, "onset_of_direct_absorption_at_1_per_μm_eV": 1.33, "onset_above_band_gap_eV": 0.2, "onset_of_direct_absorption_at_10_per_μm_eV": 1.61, "direct_absorption_at_589_nm_per_μm": 6.2, "efficiency_of_an_ideal_solar_cell_0.5_μm_thick_by_direct_absorption_percent": 26.8}, "structure": {"cell": {"a": 4.322, "c": 9.72}, "sites": [["La", "1a", 0, 0, 0], ["Pu", "1b", 0.5, 0.5, 0.2192], ["Cd", "2c", 0.5, 0, 0.6127], ["Sb", "1a", 0, 0, 0.4149], ["Sb", "1b", 0.5, 0.5, 0.8152], ["O", "2c", 0.5, 0, 0.1182]], "relaxed_in": "r²SCAN", "starting_structure": "a calculated one from the Open Quantum Materials Database"}, "ground_state": {"method": "r²SCAN", "program": "dft", "energy_above_hull_meV_per_atom": 32, "magnetic_order": "antiferromagnetic"}, "notes_on_the_results": {"notes": ["Every transition is moved up by 1.06 eV, which makes the least direct gap 1.33 eV, as in HSE06. The band gap in HSE06 is 1.13 eV, and without phonons nothing is absorbed between the two.", "The transition across r²SCAN's least direct gap is forbidden or nearly so: its Kane energy 2|p|²/m is under 0.01 eV. The first transition at that point whose mean Kane energy is 1 eV or more lies 1.43 eV higher.", "The polarisations' onsets lie close together: their spread, from where one reaches 1 per μm to where all do, is 0.05 eV.", "Up to 8 eV, the mean ε₂, smoothed by 0.1 eV, has peaks of 3.6 at 1.6 eV and 25 at 4.6 eV.", "Light of 589 nm lies above the direct gap, so the index there is the real part of a complex one, which we haven't tested and which can change fast with the wavelength. The mean index rises by 0.5098 from 656 to 486 nm, for an Abbe number of 4.9, which doesn't count, since the crystal absorbs at or near those wavelengths.", "Sunlight (AM1.5G) offers 43.4 mA/cm² above the band gap of 1.13 eV, of which a film 500 nm thick on a mirror, with no reflection at its front, absorbs 35.0 by direct transitions. With only the radiative loss of a perfect absorber with that gap, a film's efficiency would be 26.8%. That is as uncertain as the absorption near the edge.", "The shift exceeds the gap that it corrects, so the strength of the absorption near the edge is uncertain. Where that absorption is strong, the index is uncertain too, even at long wavelengths. In a magnet one shift for all transitions is crude, and those within an ion's own shell, which colour many such crystals, are missing. With Pu, spin–orbit coupling could lower the edge by anything from almost nothing to about 1.2 eV, and no value from this spectrum is corrected for that. If p, d or f levels of Pu and Sb form a band edge, spin–orbit coupling mixes them, which can brighten a weak or forbidden transition, though not one that parity forbids. r²SCAN misplaces the f levels of La and Pu, so the transitions from or to them are unreliable.", "The order of its spins splits polarisations that the given structure makes alike, so the spread of the onsets is unsure, and the birefringence may owe something to that order.", "The remaining notes are on the crystal's structure and ground state.", "The ground state's moments on plutonium are the spins alone, without the orbital moments that spin–orbit coupling brings. The real moments on plutonium, and their order, may be quite different, or they may vanish."]}, "run_times": {"this_property": ["HSE06 single point with band energies, 2 runs (16 atoms, 32 k-points, bands at 11 k-points, spin-polarised): 14 to 44 min each on 16 vCPUs (AMD EPYC).", "PBEsol+U single point, 2 runs (16 atoms, 12 k-points, spin-polarised): 12 to 13 s each on 4 vCPUs (AMD EPYC).", "PBEsol+U search for the lowest filling of the orbitals (16 atoms, 12 k-points, spin-polarised, light settings): 3.1 min on 4 vCPUs (AMD EPYC).", "r²SCAN single point with independent-particle optics, 2 runs (16 atoms, 256 k-points, spin-polarised): 2.5 min (1 k-point for the optics, 69 empty bands) and 23 min (116 empty bands, k·p interpolation between the k-points) on 16 vCPUs.", "Together these used 22 vCPU-hours."]}}